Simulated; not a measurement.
{"formula": "Fe7(HPO4)4(PO4)2", "space_group": "P-1", "property": "electric field gradients and quadrupole couplings", "method": {"name": "r²SCAN+U (U = 2.5 eV on Fe)", "program": "dft", "known_error": "In our tests on 74 crystals, none a known magnet or with a U, 83 quadrupole couplings lay typically 10% from the measured ones, but small ones can be far off, and in four salts with nearly degenerate d orbitals Fe's Mössbauer splittings were mostly 1.6 to 3 times too large."}, "notes": ["The gradients are for atoms at rest. Vzz is the tensor's principal value of largest size. A coupling is the size of eQVzz/h, for the isotope's tabulated quadrupole moment Q (Stone, IAEA, INDC(NDS)-0833, 2021). A site's number counts its element's sites in the structure's order.", "The gradients are those of the magnetic state, whose order, uneven filling of the orbitals or slight distortion can give a site a gradient or an asymmetry that the structure's symmetry forbids. Where it makes a site's atoms differ, the largest is given. An NQR line leaves out the hyperfine field of that order, which would split it.", "Our tests had no ²H. Where water or a CH₃, NH₃ or NH₄ group turns, a measured coupling is an average, and can be far smaller.", "The remaining notes are on the crystal's structure and ground state.", "In our tests on oxides, the gap in r²SCAN with a U missed measured ones by 0.5 eV on average, and was about as often too wide as too narrow.", "r²SCAN+U can choose the wrong magnetic order, or give one to a crystal that really has none."], "caution": "Some of these results are doubtful; see the notes after them.", "values": {"sites": {"Fe1": {"Vzz_1e21_V_per_m2": 21.0, "asymmetry": 0.17}, "Fe2": {"Vzz_1e21_V_per_m2": 20.0, "asymmetry": 0.22}, "Fe3": {"Vzz_1e21_V_per_m2": 14.6, "asymmetry": 0.35}, "Fe4": {"Vzz_1e21_V_per_m2": 15.4, "asymmetry": 0.19}, "H1": {"Vzz_1e21_V_per_m2": 1.74, "asymmetry": 0.29, "isotope": "2H", "quadrupole_coupling_size_MHz": 0.12, "highest_NQR_line_MHz": 0.099}, "H2": {"Vzz_1e21_V_per_m2": 2.73, "asymmetry": 0.18, "isotope": "2H", "quadrupole_coupling_size_MHz": 0.189, "highest_NQR_line_MHz": 0.15}, "P1": {"Vzz_1e21_V_per_m2": -0.8, "asymmetry": 0.43}, "P2": {"Vzz_1e21_V_per_m2": 3.34, "asymmetry": 0.49}, "P3": {"Vzz_1e21_V_per_m2": 3.87, "asymmetry": 0.74}, "O1": {"Vzz_1e21_V_per_m2": 9.09, "asymmetry": 0.29, "Vzz_axis": "towards a neighbouring P", "isotope": "17O", "quadrupole_coupling_size_MHz": 5.63, "highest_NQR_line_MHz": 1.66}, "O2": {"Vzz_1e21_V_per_m2": 9.39, "asymmetry": 0.65, "Vzz_axis": "towards a neighbouring P", "isotope": "17O", "quadrupole_coupling_size_MHz": 5.81, "highest_NQR_line_MHz": 1.63}, "O3": {"Vzz_1e21_V_per_m2": 9.76, "asymmetry": 0.47, "Vzz_axis": "towards a neighbouring P", "isotope": "17O", "quadrupole_coupling_size_MHz": 6.04, "highest_NQR_line_MHz": 1.74}, "O4": {"Vzz_1e21_V_per_m2": 9.45, "asymmetry": 0.58, "Vzz_axis": "towards a neighbouring P", "isotope": "17O", "quadrupole_coupling_size_MHz": 5.85, "highest_NQR_line_MHz": 1.66}, "O5": {"Vzz_1e21_V_per_m2": -10.5, "asymmetry": 1.0, "isotope": "17O", "quadrupole_coupling_size_MHz": 6.5, "highest_NQR_line_MHz": 1.72}, "O6": {"Vzz_1e21_V_per_m2": 8.85, "asymmetry": 0.59, "Vzz_axis": "towards a neighbouring P", "isotope": "17O", "quadrupole_coupling_size_MHz": 5.48, "highest_NQR_line_MHz": 1.55}, "O7": {"Vzz_1e21_V_per_m2": 9.08, "asymmetry": 0.7, "Vzz_axis": "towards a neighbouring P", "isotope": "17O", "quadrupole_coupling_size_MHz": 5.62, "highest_NQR_line_MHz": 1.56}, "O8": {"Vzz_1e21_V_per_m2": -12.1, "asymmetry": 0.91, "Vzz_axis": "at 90° to the line to its nearest atom, an H", "isotope": "17O", "quadrupole_coupling_size_MHz": 7.51, "highest_NQR_line_MHz": 2.01}, "O9": {"Vzz_1e21_V_per_m2": 9.69, "asymmetry": 0.47, "Vzz_axis": "towards a neighbouring P", "isotope": "17O", "quadrupole_coupling_size_MHz": 6.0, "highest_NQR_line_MHz": 1.73}, "O10": {"Vzz_1e21_V_per_m2": 9.14, "asymmetry": 0.41, "Vzz_axis": "towards a neighbouring P", "isotope": "17O", "quadrupole_coupling_size_MHz": 5.66, "highest_NQR_line_MHz": 1.65}, "O11": {"Vzz_1e21_V_per_m2": 9.4, "asymmetry": 0.14, "Vzz_axis": "towards a neighbouring P", "isotope": "17O", "quadrupole_coupling_size_MHz": 5.82, "highest_NQR_line_MHz": 1.74}, "O12": {"Vzz_1e21_V_per_m2": 9.6, "asymmetry": 0.05, "Vzz_axis": "towards a neighbouring P", "isotope": "17O", "quadrupole_coupling_size_MHz": 5.94, "highest_NQR_line_MHz": 1.78}}}, "structure": {"cell": {"a": 6.606, "b": 8.024, "c": 9.445, "alpha": 103.32, "beta": 109.65, "gamma": 101.39}, "sites": [["Fe", "1a", 0, 0, 0], ["Fe", "2i", 0.0554, 0.7097, 0.5145], ["Fe", "2i", 0.2662, 0.8079, 0.2758], ["Fe", "2i", 0.3909, 0.4569, 0.1182], ["H", "2i", 0.1833, 0.8773, 0.8095], ["H", "2i", 0.3375, 0.258, 0.5806], ["P", "2i", 0.0855, 0.5812, 0.8306], ["P", "2i", 0.2263, 0.1426, 0.7779], ["P", "2i", 0.4073, 0.2215, 0.3692], ["O", "2i", 0.0157, 0.1651, 0.6613], ["O", "2i", 0.0569, 0.545, 0.6559], ["O", "2i", 0.1022, 0.7796, 0.9025], ["O", "2i", 0.1218, 0.5427, 0.1651], ["O", "2i", 0.2155, 0.9369, 0.7298], ["O", "2i", 0.2321, 0.1862, 0.9456], ["O", "2i", 0.2727, 0.0424, 0.2322], ["O", "2i", 0.2571, 0.255, 0.4693], ["O", "2i", 0.3016, 0.5416, 0.921], ["O", "2i", 0.3818, 0.7966, 0.5097], ["O", "2i", 0.4345, 0.2429, 0.7582], ["O", "2i", 0.4529, 0.3735, 0.3068]], "relaxed_in": "r²SCAN+U (U = 2.5 eV on Fe)", "starting_structure": "a measured one from the Crystallography Open Database"}, "ground_state": {"method": "r²SCAN+U", "program": "dft", "energy_above_hull_meV_per_atom": 3, "magnetic_order": "ferrimagnetic", "kind_of_order_is_decided_in_this_method": false}, "notes_on_the_results": {"notes": ["By Löwdin's projections, O3's p orbital along the axis of Vzz holds 1.57 electrons, and the two across it 1.79 each on average; O5's p orbital along the axis of Vzz holds 1.88 electrons, and the two across it 1.61 each on average; O8's p orbital along the axis of Vzz holds 1.89 electrons, and the two across it 1.61 each on average. These counts move charge from anions to cations, so they compare only between sites with like neighbours, and to about 0.03 electron. In our tests such counts followed large changes of a gradient, but not always those of about 10%.", "Where the asymmetry is near 1, Vzz's sign and axis say little.", "The remaining notes are on the crystal's structure and ground state.", "The magnetic order is undecided, since the lowest states are too close to rank with confidence.", "The electrons with a U may settle in several states, and this is the lowest that a search found in this cell."]}, "run_times": {"this_property": ["r²SCAN+U single point with electric field gradients (41 atoms, 96 k-points, spin-polarised): 2.3 min on 16 vCPUs (AMD EPYC).", "r²SCAN+U single point (41 atoms, 96 k-points, spin-polarised): 2.8 min on 16 vCPUs (AMD EPYC).", "Together these used 81 vCPU-minutes."]}}